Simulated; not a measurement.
{"formula": "C20H10Cl6O2", "space_group": "P-1", "property": "orbital make-up of the electronic states", "method": {"name": "r²SCAN+rVV10, with Löwdin's projections of the states", "program": "our DFT code", "known_error": "In our tests on 61 crystals, our DFT code and VASP agreed within 0.05 eV on a centre and 1 point on a share nine times in ten, but another choice of orbitals often changes a share by 10 to 60% of itself, and typically moves a centre by 0.1 eV, or by 0.3 for an early metal's d and 0.7 for a metal's p."}, "notes": ["Our DFT code projects the states on free atoms' orbitals, made orthogonal by Löwdin's method, and our own script averages over energy, so counts and shares are approximate.", "A shell's centre is the mean energy of the middle 80% of its filled states, over all its element's atoms, and its marks are the means around their 10% and 90% points. Its count includes its share of the bonds, so a formally empty shell has one too.", "What a shell has below the lowest energy that is counted, as in the 2s bands of N, O and F, is left out, so its count can be short.", "Energies are from the valence-band top, and states are counted down to −12 eV. A shell may have gaps between its marks, so its centre is a mean and needn't be a level. Weight in a distant band can pull a mark far out, and the centre too.", "The shares of the highest filled and the lowest empty state are means over any states that are degenerate with them. Those within 0.3 eV can differ, since a flatter band nearby can outweigh that state.", "The rest of the states lies in shells that aren't named, such as most elements' outer s, or in no orbital, as between the atoms."], "caution": "The crystal's structure or ground state is in some doubt; see the notes after the results.", "structure": {"cell": {"a": 8.462, "b": 9.524, "c": 12.609, "alpha": 105.23, "beta": 99.07, "gamma": 101.57}, "sites": [["C", "2i", 0.0419, 0.0412, 0.159], ["C", "2i", 0.0244, 0.8017, 0.6782], ["C", "2i", 0.0795, 0.174, 0.2473], ["C", "2i", 0.104, 0.0672, 0.8568], ["C", "2i", 0.1694, 0.9114, 0.6948], ["C", "2i", 0.1834, 0.6689, 0.1987], ["C", "2i", 0.2123, 0.0437, 0.7851], ["C", "2i", 0.2314, 0.8006, 0.2843], ["C", "2i", 0.2791, 0.6342, 0.1105], ["C", "2i", 0.3224, 0.4589, 0.6087], ["C", "2i", 0.3294, 0.3128, 0.5569], ["C", "2i", 0.3351, 0.5105, 0.7239], ["C", "2i", 0.3478, 0.2178, 0.622], ["C", "2i", 0.3552, 0.4145, 0.7881], ["C", "2i", 0.3625, 0.2674, 0.7388], ["C", "2i", 0.3812, 0.92, 0.2961], ["C", "2i", 0.3792, 0.7706, 0.0877], ["C", "2i", 0.3744, 0.16, 0.8089], ["C", "2i", 0.4532, 0.241, 0.9366], ["C", "2i", 0.4626, 0.9029, 0.1954], ["H", "2i", -0.0056, 0.6971, 0.61], ["H", "2i", 0.1241, 0.0242, 0.1019], ["H", "2i", 0.1337, 0.1698, 0.9272], ["H", "2i", 0.2531, 0.8895, 0.6391], ["H", "2i", 0.3222, 0.2736, 0.4672], ["H", "2i", 0.3269, 0.6238, 0.7628], ["H", "2i", 0.3501, 0.1039, 0.5792], ["H", "2i", 0.3604, 0.4561, 0.8774], ["H", "2i", 0.4149, 0.1662, 0.9852], ["H", "2i", 0.4394, 0.3523, 0.9763], ["O", "2i", 0.2694, 0.5072, 0.0546], ["O", "2i", 0.4331, 0.0275, 0.38], ["Cl", "2i", 0.015, 0.532, 0.1878], ["Cl", "2i", 0.1252, 0.8357, 0.3882], ["Cl", "2i", 0.2314, 0.7993, 0.9822], ["Cl", "2i", 0.2577, 0.3115, 0.2627], ["Cl", "2i", 0.2961, 0.5798, 0.5294], ["Cl", "2i", 0.4892, 0.0771, 0.166]], "relaxed_in": "r²SCAN+rVV10", "starting_structure": "a measured one from the Crystallography Open Database"}, "values": {"filled_shells": {"C 2p": {"electrons_per_atom": 2.6, "centre_eV": -4.9, "lower_mark_eV": -9.4, "upper_mark_eV": -1.0}, "H 1s": {"electrons_per_atom": 0.7, "centre_eV": -5.6, "lower_mark_eV": -9.8, "upper_mark_eV": -2.9}, "O 2p": {"electrons_per_atom": 4.5, "centre_eV": -3.96, "lower_mark_eV": -7.0, "upper_mark_eV": -1.1}, "Cl 3p": {"electrons_per_atom": 5.0, "centre_eV": -3.11, "lower_mark_eV": -6.6, "upper_mark_eV": -1.2}}, "shares_within_0.3_eV_of_the_valence_band_top_percent": {"C 2p": 73, "Cl 3p": 25, "the rest": 1}, "shares_within_0.3_eV_of_the_conduction_band_bottom_percent": {"C 2p": 58, "O 2p": 27, "Cl 3p": 11, "the rest": 3}, "shares_of_the_highest_filled_state_percent": {"C 2p": 74, "Cl 3p": 25, "the rest": 1}, "shares_of_the_lowest_empty_state_percent": {"C 2p": 59, "O 2p": 27, "Cl 3p": 10, "the rest": 4}}, "ground_state": {"method": "r²SCAN+rVV10", "program": "our DFT code", "energy_above_hull_meV_per_atom": 305, "magnetic_order": "none"}, "notes_on_the_results": {"notes": ["The remaining notes are on the crystal's structure and ground state.", "Its volume ends 6% smaller than in the measured structure from which it began. The calculation leaves out thermal and zero-point expansion.", "In our tests on crystals of molecules, so narrow a gap in r²SCAN+rVV10 was typically 25 to 40% narrower than HSE06's, which may itself be too narrow."]}, "run_times": {"this_property": ["Our DFT code, r²SCAN+rVV10 single point with density of states (76 atoms, 3×3×3 k-mesh, 245-point k-mesh for the density of states): 3.3 min on 16 vCPUs (AMD EPYC)."]}}